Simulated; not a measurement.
{"film": "amorphous Hf₂Si₂O₅N₂", "gas": "H₂", "bond": "Si–N", "reaction": "Si–N + H₂ → Si–H + H–N", "method": "Plane-wave PAW DFT in VASP 6.6.1, at Γ, in fixed periodic cells with one molecule and no spin. The learned potential PET-MAD, with D3(BJ), proposed paths from each bond's roomiest sides, chose the bonds that DFT repeats, and chose the optimiser's steps. r²SCAN+rVV10 converged every minimum and saddle on its own forces at 400 eV, and relaxed down both sides of each saddle. Vibrations, and the energies that an outcome or a doubt quotes, are also at those settings. The other energies are single points at those structures, at 600 eV and with harder PAW datasets for most non-metals, in r²SCAN+rVV10, r²SCAN, rev-vdW-DF2 and PBE0-D3(BJ), of which the last three may prefer other structures. The top and the products were also tried as a triplet and with opposed spins, in r²SCAN+rVV10.", "cells": "The film is modelled by 6 periodic cells, with no surface, which were chosen from 12 for a low energy, a wide gap and few dangling bonds. First the learned potential PET-MAD-S 1.6 quenched them from the melt at a median of about 70 K/ps, with springs to keep hot anions from pairing. r²SCAN, in an earlier build of our DFT code, then aged each by keeping whichever of over 100 local disturbances lowered it, and r²SCAN+rVV10 relaxed it to zero stress. This record uses 3 of them, with their atoms relaxed again in VASP.", "atoms_in_a_cell": {"Hf": 20, "N": 20, "O": 50, "Si": 20}, "check_against_measurements": "These reactions missed our check against the literature, which is thin, and covers only H₂O and H₂ at Si–O, Ge–O, Si–Si and Si–N. With zero-point energies, r²SCAN+rVV10's lowest energies of reaction were 0.5 to 1.6 eV under four measured enthalpies, in silica, a sodium silicate and amorphous silicon, with one sign right. That mean error of 1.1 eV, or 530% of their size, misses both our first mark of 35% and the looser 0.3 eV that replaced it. Looking afterwards, we found each measured value between our lowest and typical ones, so these quickly made cells' most strained bonds are probably weaker than those that such measurements see. Only two of three measured orders were right, as H₂ came out harder to free from silicon than from its nitride. Two barriers met their mark of 25% on average, which says little: H₂'s release from silicon was 36% too high, and SiO₂'s typical barrier for H₂O matched a value that a model only extrapolates from the growth of cracks.", "known_errors": "In 14 such reactions of small molecules, all four functionals put the top too low against CCSD(T), by 0.16 to 0.23 eV on average (12 to 18%). So their agreement doesn't bound the error, and a rate may be 10³ to 10⁴ times too high at 25 °C, though tunnelling would raise the true one. Their energies of reaction were 0.03 to 0.05 eV off (4 to 8%). At 26 bonds in films, none of them a sulphide or selenide, our second DFT code agreed in r²SCAN+rVV10 to about 0.01 eV (1 to 2%). So did a 2×2×2 mesh, but for In₂O₃ and silicon's Si–Si, where it was 0.05 to 0.08 eV higher (3 to 13%). The search can miss the molecule's lowest pose near a bond, which leaves a barrier too low. The rest is by the learned potential. In a cell twice as wide, tops moved by 0.05 eV on average (3%) and products by 0.08 eV (13%), mostly down. The choice of random bonds leaves a typical value unsure by about 0.2 eV (11% of a top, and 27% of an energy of reaction), and a lowest value depends on these cells' few most strained bonds. The search is less sure in a film with a metal. In three of six such cases, twice the effort found a top or products 0.3 to 0.4 eV lower (about half the lowest values' mean size). It moved medians by up to 0.4 eV (45% of their mean size) for H₂O, and by up to 1.9 eV (160%) for HBr in Al₂O₃, so a large molecule's typical values in a dense film mean little.", "definitions": "The molecule H–Y splits across one of the film's bonds M–X, to give M–Y and X–H. Here M is Si, X is N, and Y is the molecule's other H. In a silicate X may have no second Si, so that the reaction there cuts no bridge between two Si. Energies over the free gas include the strain of making room in a cell of fixed volume, which a surface would spare, and which can outweigh the bonds' own energies in a dense film or for a large molecule. The molecule reacts alone, inside the film. A second molecule, a surface, a charge or a radical can lower the barrier greatly. Other reactions, as where H goes to an atom that isn't bonded to M, weren't searched, and may be easier or end lower. These products too may lie lower once they have moved further apart. The top is the path's highest saddle, and the barrier counts from the lowest minimum found before it, which is usually the intact molecule near the bond or bound to M. Its way through the film to that minimum isn't included, and may be the slower step. The potential also proposed other forms of the molecule and of the products near the path's two ends, and the ways between those and the path weren't followed. The energy of reaction is that of the products' lowest form found. Where the film relaxed lower once the gas was taken away, energies count from that. Rates are for one bond, by harmonic transition-state theory, with no tunnelling or back reaction. Only the molecule, M, X and X's own H vibrate, none more softly than 60 cm⁻¹. A prefactor goes with the barrier as given, and so holds the zero-point term. The rate at 1 bar is the rate once there times the chance that a molecule is there, in equilibrium with an ideal gas, and free energies have each gas at 1 bar. The film needn't last at these temperatures.", "search": "The cells have 92 such bonds. The potential searched 24 at random, and 24 more whose tops or products were their cell's lowest in a quicker look at the rest. At the random ones it found a saddle at 15, products that didn't last at 7, no path at 1 and other bonds reacting too or instead at 1. Those counts aren't DFT's.", "summary_eV": {"the lowest top over the free gas": {"r²SCAN+rVV10": 1.34, "r²SCAN": 1.48, "rev-vdW-DF2": 1.4, "PBE0-D3(BJ)": 1.24, "note": "M and X stay bonded. The path's stretches weren't all joined by saddles' own descents, so it may have a further hump. The path's own end is only 0.09 eV under its top, so the way on to the products' lowest form may pass higher."}, "the barrier at the bond with the lowest top": {"r²SCAN+rVV10": 1.27, "r²SCAN": 1.28, "rev-vdW-DF2": 1.26, "PBE0-D3(BJ)": 1.22, "note": "M and X stay bonded. The path's stretches weren't all joined by saddles' own descents, so it may have a further hump. The path's own end is only 0.09 eV under its top, so the way on to the products' lowest form may pass higher."}, "the lowest energy of reaction": {"r²SCAN+rVV10": -1.25, "r²SCAN": -1.14, "rev-vdW-DF2": -1.08, "PBE0-D3(BJ)": -1.36}, "a typical top over the free gas": {"r²SCAN+rVV10": 2.65, "r²SCAN": 2.78, "rev-vdW-DF2": 2.58, "PBE0-D3(BJ)": 2.61, "note": "It's over 3 bonds. The potential found a path of this reaction's own at only 15 of 24 random bonds. M and X stay bonded at 3 of them. A doubt at one of them: The path's own end is only 0.15 eV under its top, so the way on to the products' lowest form may pass higher."}, "a typical barrier": {"r²SCAN+rVV10": 2.52, "r²SCAN": 2.53, "rev-vdW-DF2": 2.42, "PBE0-D3(BJ)": 2.52, "note": "It's over 3 bonds. The potential found a path of this reaction's own at only 15 of 24 random bonds. M and X stay bonded at 3 of them. A doubt at one of them: The path's own end is only 0.15 eV under its top, so the way on to the products' lowest form may pass higher."}, "a typical energy of reaction": {"r²SCAN+rVV10": 1.33, "r²SCAN": 1.47, "rev-vdW-DF2": 1.24, "PBE0-D3(BJ)": 1.26, "note": "It's over 3 bonds. The potential found a path of this reaction's own at only 15 of 24 random bonds. M and X stay bonded at 3 of them."}}, "methods_agree_on": {"the sign of the lowest energy of reaction": true, "the sign of a typical energy of reaction": true, "the order of the bonds' tops": true, "the order of their energies of reaction": true}, "bonds": [{"cell": 1, "atoms_M_and_X": [108, 35], "chosen_for": "being typical", "outcome": "The path has one saddle. The products' lowest form is 1.15 eV under the path's own end. M and X stay bonded in the products.", "over_the_free_gas_and_the_bare_film_eV": {"before the top": {"r²SCAN+rVV10": 0.91, "r²SCAN": 1.04, "rev-vdW-DF2": 0.91, "PBE0-D3(BJ)": 0.84}, "top": {"r²SCAN+rVV10": 2.69, "r²SCAN": 2.84, "rev-vdW-DF2": 2.59, "PBE0-D3(BJ)": 2.68}, "products": {"r²SCAN+rVV10": 1.38, "r²SCAN": 1.53, "rev-vdW-DF2": 1.25, "PBE0-D3(BJ)": 1.34}}, "barrier_eV": {"r²SCAN+rVV10": 1.79, "r²SCAN": 1.8, "rev-vdW-DF2": 1.68, "PBE0-D3(BJ)": 1.84}, "r²SCAN+rVV10": {"zero-point_energies_to_add_eV": {"before the top": 0.16, "top": 0.15, "products": 0.28}, "top's_imaginary_wavenumber_with_the_rest_of_the_film_held_per_cm": 862, "bare_film": {"M's_neighbours_Å": "O 1.62, N 1.68, O 1.69, N 1.71", "X's_neighbours_Å": "Si 1.68, Si 1.68, Hf 2.14", "angles_at_X_from_M_degrees": [126, 134], "distances_Å": {"M–X": 1.68}, "Bader_charges": {"M": 3.18, "X": -2.19}, "gap_at_Γ_eV": {"r²SCAN+rVV10": 3.65, "PBE0-D3(BJ)": 5.32}}, "before the top": {"distances_Å": {"M–X": 1.69, "M–Y": 2.69, "Y–H": 0.74, "X–H": 2.3}, "Bader_charges": {"M": 3.17, "X": -2.18, "Y": -0.01, "H": -0.01}, "Y's_neighbours_Å": "H 0.74", "gap_at_Γ_eV": {"r²SCAN+rVV10": 3.67, "PBE0-D3(BJ)": 5.34}}, "top": {"distances_Å": {"M–X": 1.82, "M–Y": 1.62, "Y–H": 1.17, "X–H": 1.19}, "Bader_charges": {"M": 3.14, "X": -2.02, "Y": -0.59, "H": 0.38}, "gap_at_Γ_eV": {"r²SCAN+rVV10": 3.48, "PBE0-D3(BJ)": 5.15}}, "products": {"distances_Å": {"M–X": 1.9, "M–Y": 1.48, "Y–H": 3.23, "X–H": 1.02}, "Bader_charges": {"M": 3.08, "X": -1.9, "Y": -0.67, "H": 0.42}, "Y's_neighbours_Å": "Si 1.48", "gap_at_Γ_eV": {"r²SCAN+rVV10": 3.68, "PBE0-D3(BJ)": 5.36}}, "atoms_about_M_at_the_top_Å": "Si(M) 0.00 0.00 0.00; H(Y) 1.08 0.68 -1.00; O -0.40 -0.94 -1.32; O 1.25 -0.93 0.71; H(H) 0.76 1.56 -0.30; N -1.30 -0.55 1.09; N(X) -0.11 1.75 0.50; Si -1.37 -2.24 1.38; Si -0.62 3.14 -0.36; O 3.34 0.33 -0.66; O 1.84 -1.57 -2.42; N 2.48 1.13 2.11; N -0.68 2.72 -2.03; O -3.08 1.71 0.83; Hf 1.31 2.87 1.78; O 2.45 2.87 -0.28; Si 3.66 1.88 -0.76; O 1.49 1.82 -3.55; O -2.11 3.83 -0.06; N 0.38 4.37 0.22", "rates": {"25 °C": {"log10_prefactor_per_s": 12.3, "log10_rate_once_there_per_s": -17.9, "log10_rate_at_1_bar_per_s": -40.4, "its_range_over_the_methods": [-42.9, -38.8], "free_energy_of_reaction_eV": 1.97}, "400 °C": {"log10_prefactor_per_s": 11.9, "log10_rate_once_there_per_s": -1.4, "log10_rate_at_1_bar_per_s": -14.4, "its_range_over_the_methods": [-15.5, -13.7], "free_energy_of_reaction_eV": 2.47}, "900 °C": {"log10_prefactor_per_s": 11.7, "log10_rate_once_there_per_s": 4.1, "log10_rate_at_1_bar_per_s": -5.6, "its_range_over_the_methods": [-6.2, -5.1], "free_energy_of_reaction_eV": 3.15}}}, "doubts": ["Some of these results are doubtful; see the notes after them."], "notes_on_the_results": {"doubts": ["The path's own end is only 0.15 eV under its top, so the way on to the products' lowest form may pass higher."]}}, {"cell": 1, "atoms_M_and_X": [110, 33], "chosen_for": "a low top", "outcome": "The path has one saddle. The molecule rests on another atom than M, and the barrier includes its move from there, where it may split more easily. M and X stay bonded in the products.", "over_the_free_gas_and_the_bare_film_eV": {"before the top": {"r²SCAN+rVV10": 0.24, "r²SCAN": 0.36, "rev-vdW-DF2": 0.35, "PBE0-D3(BJ)": 0.16}, "top": {"r²SCAN+rVV10": 1.42, "r²SCAN": 1.54, "rev-vdW-DF2": 1.53, "PBE0-D3(BJ)": 1.32}, "products": {"r²SCAN+rVV10": 0.34, "r²SCAN": 0.48, "rev-vdW-DF2": 0.4, "PBE0-D3(BJ)": 0.24}}, "barrier_eV": {"r²SCAN+rVV10": 1.18, "r²SCAN": 1.18, "rev-vdW-DF2": 1.18, "PBE0-D3(BJ)": 1.16}, "r²SCAN+rVV10": {"zero-point_energies_to_add_eV": {"before the top": 0.17, "top": 0.15, "products": 0.25}, "top's_imaginary_wavenumber_with_the_rest_of_the_film_held_per_cm": 1079, "bare_film": {"M's_neighbours_Å": "O 1.62, O 1.65, N 1.68, N 1.72", "X's_neighbours_Å": "Si 1.68, Si 1.72, Hf 2.09", "angles_at_X_from_M_degrees": [121, 128], "distances_Å": {"M–X": 1.68}, "Bader_charges": {"M": 3.2, "X": -2.14}, "gap_at_Γ_eV": {"r²SCAN+rVV10": 3.65, "PBE0-D3(BJ)": 5.32}}, "before the top": {"distances_Å": {"M–X": 1.68, "M–Y": 2.87, "Y–H": 0.75, "X–H": 2.38}, "Bader_charges": {"M": 3.2, "X": -2.14, "Y": 0.01, "H": -0.01}, "Y's_neighbours_Å": "H 0.75, Hf 2.38", "gap_at_Γ_eV": {"r²SCAN+rVV10": 3.71, "PBE0-D3(BJ)": 5.39}}, "top": {"distances_Å": {"M–X": 1.71, "M–Y": 2.65, "Y–H": 1.17, "X–H": 1.2}, "Bader_charges": {"M": 3.2, "X": -2.01, "Y": -0.42, "H": 0.37}, "other_bonds_changed": {"made": {"Hf–H(Y)": 1}}, "gap_at_Γ_eV": {"r²SCAN+rVV10": 3.73, "PBE0-D3(BJ)": 5.41}}, "products": {"distances_Å": {"M–X": 1.87, "M–Y": 1.64, "Y–H": 2.68, "X–H": 1.03}, "Bader_charges": {"M": 3.15, "X": -1.91, "Y": -0.66, "H": 0.47}, "Y's_neighbours_Å": "Si 1.64, Hf 2.01", "other_bonds_changed": {"made": {"Hf–H(Y)": 1}}, "gap_at_Γ_eV": {"r²SCAN+rVV10": 3.48, "PBE0-D3(BJ)": 5.19}}, "atoms_about_M_at_the_top_Å": "Si(M) 0.00 0.00 0.00; O -0.26 1.54 -0.40; O -0.83 -0.81 -1.15; N 1.54 -0.71 0.02; N(X) -0.53 -0.08 1.62; H(H) -1.56 0.46 1.34; H(Y) -2.54 0.17 0.76; O -0.10 -2.80 0.32; Si 1.47 -2.41 0.27; Si -0.88 -0.55 -2.75; Si 2.79 -0.03 -0.93; Si 0.36 -0.14 3.14; Hf -2.35 -1.31 2.00; O 2.03 -0.52 3.10; O 0.69 1.43 3.55; O -3.18 2.13 -0.83; N -0.54 -1.47 3.76; O -3.61 0.11 2.78; O -4.31 -1.59 0.67; N -3.55 2.76 1.89; Si -4.51 1.45 2.37", "rates": {"25 °C": {"log10_prefactor_per_s": 12.9, "log10_rate_once_there_per_s": -7.0, "log10_rate_at_1_bar_per_s": -19.0, "its_range_over_the_methods": [-21.1, -17.4], "free_energy_of_reaction_eV": 0.91}, "400 °C": {"log10_prefactor_per_s": 12.6, "log10_rate_once_there_per_s": 3.8, "log10_rate_at_1_bar_per_s": -4.9, "its_range_over_the_methods": [-5.8, -4.2], "free_energy_of_reaction_eV": 1.41}, "900 °C": {"log10_prefactor_per_s": 12.4, "log10_rate_once_there_per_s": 7.4, "log10_rate_at_1_bar_per_s": -0.2, "its_range_over_the_methods": [-0.7, 0.2], "free_energy_of_reaction_eV": 2.09}}}}, {"cell": 2, "atoms_M_and_X": [93, 25], "chosen_for": "being typical", "outcome": "The path has one saddle. The products' lowest form is 0.37 eV under the path's own end. M and X stay bonded in the products.", "over_the_free_gas_and_the_bare_film_eV": {"before the top": {"r²SCAN+rVV10": -0.23, "r²SCAN": -0.1, "rev-vdW-DF2": -0.16, "PBE0-D3(BJ)": -0.25}, "top": {"r²SCAN+rVV10": 2.61, "r²SCAN": 2.73, "rev-vdW-DF2": 2.62, "PBE0-D3(BJ)": 2.57}, "products": {"r²SCAN+rVV10": 1.14, "r²SCAN": 1.27, "rev-vdW-DF2": 1.17, "PBE0-D3(BJ)": 1.05}}, "barrier_eV": {"r²SCAN+rVV10": 2.84, "r²SCAN": 2.84, "rev-vdW-DF2": 2.78, "PBE0-D3(BJ)": 2.83}, "r²SCAN+rVV10": {"zero-point_energies_to_add_eV": {"before the top": 0.11, "top": 0.13, "products": 0.26}, "top's_imaginary_wavenumber_with_the_rest_of_the_film_held_per_cm": 1056, "bare_film": {"M's_neighbours_Å": "O 1.63, N 1.71, N 1.74, N 1.79", "X's_neighbours_Å": "Si 1.71, Si 1.74, Hf 2.01", "angles_at_X_from_M_degrees": [91, 138], "distances_Å": {"M–X": 1.74}, "Bader_charges": {"M": 3.12, "X": -2.1}, "gap_at_Γ_eV": {"r²SCAN+rVV10": 3.14, "PBE0-D3(BJ)": 4.85}}, "before the top": {"distances_Å": {"M–X": 1.74, "M–Y": 3.62, "Y–H": 0.76, "X–H": 2.82}, "Bader_charges": {"M": 3.12, "X": -2.1, "Y": 0.07, "H": -0.08}, "Y's_neighbours_Å": "H 0.76", "gap_at_Γ_eV": {"r²SCAN+rVV10": 3.21, "PBE0-D3(BJ)": 4.9}}, "top": {"distances_Å": {"M–X": 2.05, "M–Y": 1.67, "Y–H": 0.98, "X–H": 1.38}, "Bader_charges": {"M": 3.1, "X": -1.9, "Y": -0.46, "H": 0.25}, "other_bonds_changed": {"made": {"Si(M)–H(H)": 1}}, "gap_at_Γ_eV": {"r²SCAN+rVV10": 3.19, "PBE0-D3(BJ)": 4.84}}, "products": {"distances_Å": {"M–X": 2.05, "M–Y": 1.49, "Y–H": 3.29, "X–H": 1.03}, "Bader_charges": {"M": 3.04, "X": -1.84, "Y": -0.7, "H": 0.42}, "Y's_neighbours_Å": "Si 1.49", "gap_at_Γ_eV": {"r²SCAN+rVV10": 3.12, "PBE0-D3(BJ)": 4.79}}, "atoms_about_M_at_the_top_Å": "Si(M) 0.00 0.00 0.00; O 0.32 1.60 -0.18; H(Y) 0.24 0.25 1.64; H(H) 0.24 -0.72 1.51; N -1.65 -0.06 -0.47; N 1.61 -0.52 -0.55; N(X) 0.06 -1.89 0.80; Si 1.43 -2.19 -0.18; Si 1.19 2.70 0.61; O -1.97 1.34 2.35; O 2.40 2.25 1.53; O -1.16 -1.20 3.23; Hf -0.18 -2.83 2.58; O 2.62 -2.84 0.72; Si -1.66 0.28 3.64; O -0.48 1.01 4.41; O 0.47 -4.52 1.46", "rates": {"25 °C": {"log10_prefactor_per_s": 12.2, "log10_rate_once_there_per_s": -35.8, "log10_rate_at_1_bar_per_s": -38.7, "its_range_over_the_methods": [-40.8, -38.1], "free_energy_of_reaction_eV": 1.71}, "400 °C": {"log10_prefactor_per_s": 12.1, "log10_rate_once_there_per_s": -9.1, "log10_rate_at_1_bar_per_s": -13.5, "its_range_over_the_methods": [-14.4, -13.2], "free_energy_of_reaction_eV": 2.21}, "900 °C": {"log10_prefactor_per_s": 12.0, "log10_rate_once_there_per_s": -0.2, "log10_rate_at_1_bar_per_s": -5.0, "its_range_over_the_methods": [-5.5, -4.8], "free_energy_of_reaction_eV": 2.89}}}}, {"cell": 2, "atoms_M_and_X": [97, 39], "chosen_for": "being typical", "outcome": "The path has one saddle. M and X stay bonded in the products.", "over_the_free_gas_and_the_bare_film_eV": {"before the top": {"r²SCAN+rVV10": -0.29, "r²SCAN": -0.17, "rev-vdW-DF2": -0.25, "PBE0-D3(BJ)": -0.31}, "top": {"r²SCAN+rVV10": 2.63, "r²SCAN": 2.77, "rev-vdW-DF2": 2.53, "PBE0-D3(BJ)": 2.59}, "products": {"r²SCAN+rVV10": 1.47, "r²SCAN": 1.6, "rev-vdW-DF2": 1.28, "PBE0-D3(BJ)": 1.4}}, "barrier_eV": {"r²SCAN+rVV10": 2.92, "r²SCAN": 2.94, "rev-vdW-DF2": 2.78, "PBE0-D3(BJ)": 2.9}, "r²SCAN+rVV10": {"zero-point_energies_to_add_eV": {"before the top": 0.09, "top": 0.14, "products": 0.31}, "top's_imaginary_wavenumber_with_the_rest_of_the_film_held_per_cm": 1235, "bare_film": {"M's_neighbours_Å": "O 1.63, O 1.68, N 1.69, N 1.72", "X's_neighbours_Å": "Si 1.69, Si 1.76, Si 1.79", "angles_at_X_from_M_degrees": [120, 151], "distances_Å": {"M–X": 1.69}, "Bader_charges": {"M": 3.16, "X": -2.32}, "gap_at_Γ_eV": {"r²SCAN+rVV10": 3.14, "PBE0-D3(BJ)": 4.85}}, "before the top": {"distances_Å": {"M–X": 1.69, "M–Y": 5.02, "Y–H": 0.76, "X–H": 4.08}, "Bader_charges": {"M": 3.16, "X": -2.32, "Y": -0.01, "H": 0.0}, "Y's_neighbours_Å": "H 0.76", "gap_at_Γ_eV": {"r²SCAN+rVV10": 3.14, "PBE0-D3(BJ)": 4.85}}, "top": {"distances_Å": {"M–X": 1.79, "M–Y": 1.67, "Y–H": 1.15, "X–H": 1.21}, "Bader_charges": {"M": 3.11, "X": -2.14, "Y": -0.56, "H": 0.39}, "other_bonds_changed": {"made": {"Hf–O": 1, "Si(M)–H(H)": 1}}, "gap_at_Γ_eV": {"r²SCAN+rVV10": 2.85, "PBE0-D3(BJ)": 4.5}}, "products": {"distances_Å": {"M–X": 1.83, "M–Y": 1.47, "Y–H": 2.41, "X–H": 1.03}, "Bader_charges": {"M": 3.07, "X": -2.01, "Y": -0.67, "H": 0.43}, "Y's_neighbours_Å": "Si 1.47", "other_bonds_changed": {"made": {"Hf–O": 2}, "parted": {"Hf–O": 1}}, "gap_at_Γ_eV": {"r²SCAN+rVV10": 3.05, "PBE0-D3(BJ)": 4.75}}, "atoms_about_M_at_the_top_Å": "Si(M) 0.00 0.00 0.00; H(Y) -1.44 0.53 -0.66; O 0.65 1.39 -0.73; N 0.14 -1.16 -1.29; H(H) -1.71 -0.35 0.04; O 1.40 0.09 1.06; N(X) -1.22 -0.75 1.07; Si 0.06 2.80 -0.08; Si 0.12 -0.44 -2.83; Si 0.24 -2.84 -0.79; N -1.28 2.57 0.89; Si -1.16 -2.43 1.66; O -1.18 0.48 -3.09; Si -2.73 -0.50 2.07; N -1.14 -3.30 0.17; O -2.20 0.77 2.95; O 0.10 -2.86 2.59; N -2.49 -2.09 2.68; N -4.28 -0.33 1.42", "rates": {"25 °C": {"log10_prefactor_per_s": 11.1, "log10_rate_once_there_per_s": -38.3, "log10_rate_at_1_bar_per_s": -39.4, "its_range_over_the_methods": [-41.6, -37.6], "free_energy_of_reaction_eV": 2.09}, "400 °C": {"log10_prefactor_per_s": 11.1, "log10_rate_once_there_per_s": -10.7, "log10_rate_at_1_bar_per_s": -13.9, "its_range_over_the_methods": [-14.9, -13.1], "free_energy_of_reaction_eV": 2.61}, "900 °C": {"log10_prefactor_per_s": 11.0, "log10_rate_once_there_per_s": -1.5, "log10_rate_at_1_bar_per_s": -5.3, "its_range_over_the_methods": [-5.8, -4.8], "free_energy_of_reaction_eV": 3.32}}}}, {"cell": 2, "atoms_M_and_X": [101, 34], "chosen_for": "a low top", "outcome": "The path has one saddle. With the rest of the film held, the reacting atoms have no unstable vibration at the top, so their softest stands in for it, and any rate is rougher. The products' lowest form is 0.17 eV under the path's own end. M and X stay bonded in the products.", "over_the_free_gas_and_the_bare_film_eV": {"before the top": {"r²SCAN+rVV10": 0.07, "r²SCAN": 0.19, "rev-vdW-DF2": 0.14, "PBE0-D3(BJ)": 0.02}, "top": {"r²SCAN+rVV10": 1.34, "r²SCAN": 1.48, "rev-vdW-DF2": 1.4, "PBE0-D3(BJ)": 1.24}, "products": {"r²SCAN+rVV10": 1.08, "r²SCAN": 1.21, "rev-vdW-DF2": 1.11, "PBE0-D3(BJ)": 0.99}}, "barrier_eV": {"r²SCAN+rVV10": 1.27, "r²SCAN": 1.28, "rev-vdW-DF2": 1.26, "PBE0-D3(BJ)": 1.22}, "r²SCAN+rVV10": {"zero-point_energies_to_add_eV": {"before the top": 0.15, "top": 0.18, "products": 0.24}, "bare_film": {"M's_neighbours_Å": "O 1.60, O 1.66, N 1.71, N 1.72", "X's_neighbours_Å": "Si 1.71, Hf 2.10, Hf 2.10, Hf 2.81", "angles_at_X_from_M_degrees": [84, 123, 134], "distances_Å": {"M–X": 1.71}, "Bader_charges": {"M": 3.17, "X": -1.94}, "gap_at_Γ_eV": {"r²SCAN+rVV10": 3.14, "PBE0-D3(BJ)": 4.85}}, "before the top": {"distances_Å": {"M–X": 1.71, "M–Y": 3.26, "Y–H": 0.76, "X–H": 2.76}, "Bader_charges": {"M": 3.16, "X": -1.93, "Y": 0.02, "H": -0.05}, "Y's_neighbours_Å": "H 0.76", "gap_at_Γ_eV": {"r²SCAN+rVV10": 3.19, "PBE0-D3(BJ)": 4.87}}, "top": {"distances_Å": {"M–X": 1.78, "M–Y": 2.25, "Y–H": 1.73, "X–H": 1.05}, "Bader_charges": {"M": 3.15, "X": -1.76, "Y": -0.61, "H": 0.38}, "other_bonds_changed": {"made": {"Hf–H(Y)": 1}}, "gap_at_Γ_eV": {"r²SCAN+rVV10": 3.08, "PBE0-D3(BJ)": 4.74}}, "products": {"distances_Å": {"M–X": 1.81, "M–Y": 1.74, "Y–H": 3.12, "X–H": 1.04}, "Bader_charges": {"M": 3.13, "X": -1.73, "Y": -0.69, "H": 0.4}, "Y's_neighbours_Å": "Si 1.74, Hf 2.09", "other_bonds_changed": {"made": {"Hf–H(Y)": 1}}, "gap_at_Γ_eV": {"r²SCAN+rVV10": 3.12, "PBE0-D3(BJ)": 4.78}}, "atoms_about_M_at_the_top_Å": "Si(M) 0.00 0.00 0.00; O 0.27 1.56 0.35; O 1.33 -0.64 0.73; N -1.60 -0.34 0.53; N(X) -0.19 -0.04 -1.77; H(H) -0.63 -0.99 -1.81; H(Y) 0.13 -2.12 -0.74; Si -1.98 0.77 1.79; Si 1.71 2.27 0.59; Si 1.39 -1.47 2.14; O -2.21 1.88 -1.26; N -0.06 -2.35 2.17; Hf -1.22 -2.95 0.46; Hf -3.01 -0.33 -1.14; O 2.55 -0.77 -1.87; Hf -1.15 1.49 -2.97; Hf 0.95 -1.06 -3.38; O -2.77 -2.26 -0.86; N -2.84 0.39 -3.27; O -0.29 0.12 -4.38; N -0.36 -2.53 -3.78; O -1.13 -4.38 -1.17", "rates": {"25 °C": {"log10_prefactor_per_s": 12.0, "log10_rate_once_there_per_s": -9.5, "log10_rate_at_1_bar_per_s": -18.2, "its_range_over_the_methods": [-20.4, -16.4], "free_energy_of_reaction_eV": 1.64}, "400 °C": {"log10_prefactor_per_s": 12.2, "log10_rate_once_there_per_s": 2.6, "log10_rate_at_1_bar_per_s": -4.6, "its_range_over_the_methods": [-5.6, -3.8], "free_energy_of_reaction_eV": 2.15}, "900 °C": {"log10_prefactor_per_s": 12.1, "log10_rate_once_there_per_s": 6.7, "log10_rate_at_1_bar_per_s": 0.1, "its_range_over_the_methods": [-0.5, 0.5], "free_energy_of_reaction_eV": 2.85}}}, "doubts": ["Some of these results are doubtful; see the notes after them."], "notes_on_the_results": {"doubts": ["The path's stretches weren't all joined by saddles' own descents, so it may have a further hump.", "The path's own end is only 0.09 eV under its top, so the way on to the products' lowest form may pass higher."]}}, {"cell": 3, "atoms_M_and_X": [109, 40], "chosen_for": "low products", "outcome": "The path has one saddle.", "over_the_free_gas_and_the_bare_film_eV": {"before the top": {"r²SCAN+rVV10": 0.35, "r²SCAN": 0.46, "rev-vdW-DF2": 0.43, "PBE0-D3(BJ)": 0.26}, "top": {"r²SCAN+rVV10": 1.53, "r²SCAN": 1.65, "rev-vdW-DF2": 1.52, "PBE0-D3(BJ)": 1.51}, "products": {"r²SCAN+rVV10": -1.25, "r²SCAN": -1.14, "rev-vdW-DF2": -1.08, "PBE0-D3(BJ)": -1.36}}, "barrier_eV": {"r²SCAN+rVV10": 1.18, "r²SCAN": 1.19, "rev-vdW-DF2": 1.09, "PBE0-D3(BJ)": 1.24}, "r²SCAN+rVV10": {"zero-point_energies_to_add_eV": {"before the top": 0.14, "top": 0.12, "products": 0.28}, "top's_imaginary_wavenumber_with_the_rest_of_the_film_held_per_cm": 1319, "bare_film": {"M's_neighbours_Å": "O 1.62, O 1.64, O 1.64, N 1.78", "X's_neighbours_Å": "Si 1.73, Si 1.75, Si 1.78", "angles_at_X_from_M_degrees": [116, 120], "distances_Å": {"M–X": 1.78}, "Bader_charges": {"M": 3.21, "X": -2.3}, "gap_at_Γ_eV": {"r²SCAN+rVV10": 3.23, "PBE0-D3(BJ)": 4.96}}, "before the top": {"distances_Å": {"M–X": 1.8, "M–Y": 2.44, "Y–H": 0.74, "X–H": 2.27}, "Bader_charges": {"M": 3.21, "X": -2.3, "Y": 0.02, "H": -0.02}, "Y's_neighbours_Å": "H 0.74", "gap_at_Γ_eV": {"r²SCAN+rVV10": 3.25, "PBE0-D3(BJ)": 4.98}}, "top": {"distances_Å": {"M–X": 2.07, "M–Y": 1.7, "Y–H": 1.0, "X–H": 1.35}, "Bader_charges": {"M": 3.16, "X": -2.14, "Y": -0.48, "H": 0.35}, "gap_at_Γ_eV": {"r²SCAN+rVV10": 3.28, "PBE0-D3(BJ)": 5.0}}, "products": {"distances_Å": {"M–X": 3.24, "M–Y": 1.45, "Y–H": 2.19, "X–H": 1.02}, "Bader_charges": {"M": 3.11, "X": -2.03, "Y": -0.66, "H": 0.5}, "Y's_neighbours_Å": "Si 1.45", "gap_at_Γ_eV": {"r²SCAN+rVV10": 3.22, "PBE0-D3(BJ)": 4.94}}, "atoms_about_M_at_the_top_Å": "Si(M) 0.00 0.00 0.00; O -0.73 -1.26 -0.77; O -1.08 0.49 1.15; O -0.17 1.22 -1.14; H(Y) 0.70 -1.15 1.03; H(H) 1.52 -0.84 0.54; N(X) 2.05 0.24 -0.06; O 1.25 1.71 1.97; Si 2.58 1.02 1.40; Si 2.87 0.86 -1.46; O 2.45 -2.32 -1.63; N 2.42 0.05 -2.90; O 2.64 2.51 -1.46; N 3.03 0.03 2.65; O 0.61 -3.06 2.63; O 3.66 2.25 1.04; O 4.51 0.87 -1.63", "rates": {"25 °C": {"log10_prefactor_per_s": 12.9, "log10_rate_once_there_per_s": -7.1, "log10_rate_at_1_bar_per_s": -20.2, "its_range_over_the_methods": [-22.4, -19.9], "free_energy_of_reaction_eV": -0.66}, "400 °C": {"log10_prefactor_per_s": 12.5, "log10_rate_once_there_per_s": 3.7, "log10_rate_at_1_bar_per_s": -5.3, "its_range_over_the_methods": [-6.3, -5.2], "free_energy_of_reaction_eV": -0.17}, "900 °C": {"log10_prefactor_per_s": 12.3, "log10_rate_once_there_per_s": 7.2, "log10_rate_at_1_bar_per_s": -0.3, "its_range_over_the_methods": [-0.8, -0.2], "free_energy_of_reaction_eV": 0.5}}}}], "run_times": ["r²SCAN+rVV10 relaxation of the film alone, in VASP, 3 runs (110 atoms): 228 to 423 s each on 16 vCPUs (AMD EPYC, Intel Xeon).", "a search for the reaction's paths with the learned potential PET-MAD and D3(BJ), 3 runs (112 atoms): 5,371 to 7,015 s each on 8 vCPUs (AMD EPYC, Intel Xeon).", "r²SCAN+rVV10 search for the saddle and its two sides, in VASP, with the learned potential PET-MAD choosing the steps, 6 runs (112 atoms): 1,224 to 8,398 s each on 16 vCPUs (AMD EPYC, Intel Xeon).", "r²SCAN+rVV10 relaxation of the products, in VASP, with the learned potential PET-MAD choosing the steps, 6 runs (112 atoms): 211 to 683 s each on 16 vCPUs (AMD EPYC, Intel Xeon).", "single points in r²SCAN+rVV10, then rev-vdW-DF2, then r²SCAN, then PBE0-D3(BJ), in VASP, 22 runs (2 to 112 atoms): 162 to 3,958 s each on 16 vCPUs (AMD EPYC, Intel Xeon).", "r²SCAN+rVV10 vibrations of the reacting atoms, by finite differences, in VASP, 24 runs (110 to 112 atoms): 626 to 3,057 s each on 16 vCPUs (AMD EPYC, Intel Xeon).", "r²SCAN+rVV10 single points with no spin, opposed spins and as a triplet, in VASP, 12 runs (112 atoms): 1,280 to 4,975 s each on 16 vCPUs (AMD EPYC, Intel Xeon).", "r²SCAN+rVV10 relaxation of the film once the gas is taken out, in VASP, with the learned potential PET-MAD choosing the steps, 6 runs (110 atoms): 311 to 609 s each on 16 vCPUs (AMD EPYC, Intel Xeon).", "r²SCAN+rVV10 relaxation and vibrations of the free gas, in VASP (2 atoms): 198 s on 16 vCPUs (AMD EPYC)."]}